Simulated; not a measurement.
{"formula": "Ta4CrRu3", "space_group": "P4/mmm", "property": "electric field gradients and quadrupole couplings", "method": {"name": "r²SCAN", "program": "dft", "known_error": "In our tests on 74 crystals, none a known magnet or with a U, 83 quadrupole couplings lay typically 10% from the measured ones, but small ones can be far off, and in four salts with nearly degenerate d orbitals Fe's Mössbauer splittings were mostly 1.6 to 3 times too large."}, "notes": ["The gradients are for atoms at rest. Vzz is the tensor's principal value of largest size. A coupling is the size of eQVzz/h, for the isotope's tabulated quadrupole moment Q (Stone, IAEA, INDC(NDS)-0833, 2021). A site's number counts its element's sites in the structure's order.", "Spin–orbit coupling is left out, which can move the gradients at and beside Ta. In our tests it moved some heavy elements' by next to nothing, and Bi's in Bi₂Se₃ by over half.", "The gradients are those of the magnetic state, whose order, uneven filling of the orbitals or slight distortion can give a site a gradient or an asymmetry that the structure's symmetry forbids. Where it makes a site's atoms differ, the largest is given. An NQR line leaves out the hyperfine field of that order, which would split it.", "The remaining notes are on the crystal's structure and ground state.", "r²SCAN puts the magnetic metals Cr, Fe and Co too low in energy beside many of their compounds, so one that has been made can seem unstable, most of all where that element is among its competing phases.", "The magnetic orders were compared without spin–orbit coupling, which is strong on Ru, and can change which is lowest."], "caution": "The crystal's structure or ground state is in some doubt; see the notes after the results.", "structure": {"cell": {"a": 3.129, "c": 12.614}, "sites": [["Ta", "2g", 0, 0, 0.1171], ["Ta", "2g", 0, 0, 0.3736], ["Cr", "1c", 0.5, 0.5, 0], ["Ru", "1d", 0.5, 0.5, 0.5], ["Ru", "2h", 0.5, 0.5, 0.2492]], "relaxed_in": "r²SCAN", "starting_structure": "a calculated one from the Alexandria database"}, "values": {"sites": {"Ta1": {"Vzz_1e21_V_per_m2": -3.07, "asymmetry": 0.0, "isotope": "181Ta", "quadrupole_coupling_size_MHz": 235, "highest_NQR_line_MHz": 50.4}, "Ta2": {"Vzz_1e21_V_per_m2": 3.59, "asymmetry": 0.0, "isotope": "181Ta", "quadrupole_coupling_size_MHz": 275, "highest_NQR_line_MHz": 58.9}, "Cr": {"Vzz_1e21_V_per_m2": 2.83, "asymmetry": 0.0, "Vzz_axis": "along c", "isotope": "53Cr", "quadrupole_coupling_size_MHz": 10.3, "highest_NQR_line_MHz": 5.13}, "Ru1": {"Vzz_1e21_V_per_m2": -0.43, "asymmetry": 0.0, "isotope": "101Ru", "quadrupole_coupling_size_MHz": 4.79, "highest_NQR_line_MHz": 1.44}, "Ru2": {"Vzz_1e21_V_per_m2": -1.6, "asymmetry": 0.0, "isotope": "101Ru", "quadrupole_coupling_size_MHz": 17.8, "highest_NQR_line_MHz": 5.34}}}, "ground_state": {"method": "r²SCAN", "program": "dft", "energy_above_hull_meV_per_atom": 47, "magnetic_order": "ferromagnetic", "kind_of_order_is_decided_in_this_method": false}, "notes_on_the_results": {"notes": ["By Löwdin's projections, Cr's d orbitals hold 5.34 electrons, and dxy + dx²−y² − (dxz + dyz)/2 − dz² is −0.04, with z along the axis of Vzz. These counts move charge from anions to cations, so they compare only between sites with like neighbours, and to about 0.03 electron. A positive imbalance makes Vzz more positive, but uneven p orbitals, which aren't counted, often outweigh it.", "At Ta1, Ta2, Ru1 and Ru2, a coarser mesh of k-points may change the gradient by up to a quarter, or by 0.04 × 10²¹ V/m² where it is small.", "The remaining notes are on the crystal's structure and ground state.", "The magnetic order is undecided, since the lowest states are too close to rank with confidence. DFT often gives a metal weak moments that the real one lacks, so this one's may not be real."]}, "run_times": {"this_property": ["r²SCAN single point with electric field gradients, 2 runs (8 atoms, spin-polarised): 37 s (1,536 k-points) and 63 s (3,200 k-points) on 16 vCPUs (AMD EPYC).", "r²SCAN single point (8 atoms, 784 k-points, spin-polarised): 99 s on 4 vCPUs (AMD EPYC).", "Together these used 33 vCPU-minutes."]}}